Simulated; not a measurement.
{"formula": "AgI", "space_group": "P6_3mc", "property": "a U for most anions' p and metals' d shells, and the gap", "method": {"name": "ACBN0, starting from the crystal as relaxed in r²SCAN+rVV10", "program": "Octopus 16.4; Quantum ESPRESSO 7.5", "run_in": "PBEsol+U by ACBN0", "as_run": ["Octopus calculated a U, less its J, for each shell below, from its own orbitals and occupations by ACBN0, self-consistently in PBEsol, without spin or spin–orbit coupling and with no atom moved."], "by_quantity": ["band gap: PBEsol with ACBN0's U's"], "in_general": "ACBN0 gives most anions' p shells and most metals' filled or filling d shells a U, from their Hartree–Fock energy, self-consistently in PBEsol without spin–orbit coupling. Its orbitals aren't orthogonalised, which can change gaps by 1 eV. A magnet starts from its ground state's order, and its orbitals' states aren't searched. On 67 crystals, four magnetic, our tests missed measured gaps by 0.5 eV on average, and by up to 2.4. Octopus calculates the U's and the bands, and Quantum ESPRESSO checks the gap with the same U's. Our own scripts read the gaps from them."}, "notes": ["Octopus calculated a U, less its J, for each shell below, from its own orbitals and occupations by ACBN0, self-consistently in PBEsol, without spin or spin–orbit coupling and with no atom moved.", "Hubbard U: Ag 4d 10.62 and I 5p 2.92 eV. No other shell gets one. A state counts towards a U by its share on that shell, so the U is smaller, often by half, where the shell's band mixes with another.", "The band edges were sought on the k-mesh, and at the ground state's own edges and nearest valleys."], "structure": {"cell": {"a": 4.605, "c": 7.538}, "sites": [["Ag", "2b", "1/3", "2/3", 0], ["I", "2b", "1/3", "2/3", 0.3742]], "relaxed_in": "r²SCAN+rVV10", "starting_structure": "a measured one from the Crystallography Open Database"}, "values": {"band_gap_by_ACBN0_in_eV": 2.61, "mean_U_of_the_most_electronegative_anion's_p_shell_by_ACBN0_in_eV": 2.9}, "notes_on_the_results": {"notes": ["Band gap: those U's give 2.61 eV (Quantum ESPRESSO, which checks it, gives 2.62 eV). It is direct. In plain PBEsol, on the same structure, the gap is 1.23 eV."]}, "run_times": {"this_calculation": ["Octopus, PBEsol ACBN0 self-consistent DFT+U ground state with a second run without U (4 atoms, 32 k-points, 28×28×44 real-space grid): 2.9 min on 16 vCPUs (AMD EPYC)."]}}